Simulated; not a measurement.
{"formula": "TaPd3Au2", "space_group": "Cmmm", "property": "Mössbauer parameters", "of": {"nucleus": "197Au"}, "method": {"name": "r²SCAN", "program": "dft", "known_error": "Those of linear gold(I) were 11 to 38% too small, and those of square-planar gold(III) up to 1.9 mm/s off, most of all where the measured one is near zero."}, "notes": ["Spin–orbit coupling is left out, which can move the gradients at and beside Ta and Au. In our tests it moved some heavy elements' by next to nothing, and Bi's in Bi₂Se₃ by over half.", "Where the asymmetry is near 1, the signs and Vzz's axis say little."], "structure": {"cell": {"a": 4.04, "b": 12.167, "c": 3.898}, "sites": [["Ta", "2a", 0, 0, 0], ["Pd", "2c", 0.5, 0, 0.5], ["Pd", "4j", 0, 0.1583, 0.5], ["Au", "4i", 0, 0.3379, 0]], "relaxed_in": "r²SCAN", "starting_structure": "a calculated one from the Alexandria database"}, "values": {"sites": {"Au": {"isomer_shift_mm_per_s": null, "quadrupole_splitting_mm_per_s": -0.86, "Vzz_1e21_V_per_m2": -7.15, "asymmetry": 0.94, "Vzz_axis": "along c"}}}, "ground_state": {"method": "r²SCAN", "program": "dft", "energy_above_hull_meV_per_atom": 36, "magnetic_order": "none"}, "notes_on_the_results": {"notes": ["The parameters are for atoms at rest. Velocities are for the γ ray of 77.3 keV. The splitting has the sign of eQVzz, for the ground level's tabulated quadrupole moment Q of +547 mb (Stone, IAEA, INDC(NDS)-0833, 2021).", "At Au the isomer shift comes out as +2.09 mm/s.", "By Löwdin's projections in the DFT code, Au's d orbitals hold 9.63 electrons, and dxy + dx²−y² − (dxz + dyz)/2 − dz² is −0.05, with z along the axis of Vzz. These counts move charge from anions to cations, so they compare only between sites with like neighbours, and to about 0.03 electron. A positive imbalance makes Vzz more positive, but uneven p orbitals, which aren't counted, often outweigh it.", "The isomer shift is against a source in Pt, from the density at the nucleus by a straight line that is fitted to the measured shifts of 12 sites. It misses those by nearly a fifth of their range, so the shift isn't given as a value."]}, "run_times": {"this_property": ["r²SCAN single point with electric field gradients (6 atoms, 4,200 k-points): 82 s on 4 vCPUs (Intel Xeon).", "r²SCAN single point with electric field gradients on a coarser k-mesh as a check (6 atoms, 1,920 k-points): 75 s on 4 vCPUs (Intel Xeon).", "r²SCAN single point (6 atoms, 864 k-points): 27 s on 4 vCPUs (AMD EPYC).", "Together these used 12 vCPU-minutes."]}}